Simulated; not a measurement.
{"formula": "ZnNiMoO(PO4)2", "space_group": "Pnma", "property": "orbital make-up of the electronic states", "method": {"name": "r²SCAN+U (U = 2.4 eV on Ni and 2.7 eV on Mo), with Löwdin's projections of the states", "program": "our DFT code", "known_error": "In our tests on eleven compounds of Cr to Ni, VASP's U, which acts on other orbitals than our DFT code's, gave the d states 1 to 9 points more of the valence edge, in one made the lowest empty state another band's, and moved the d states' centre up by up to 0.4 eV and the anion's p down by up to 0.6 in the five where those were compared, while another choice of orbitals often changes a share by 10 to 60% of itself."}, "notes": ["Our DFT code projects the states on free atoms' orbitals, made orthogonal by Löwdin's method, and our own script averages over energy, so counts and shares are approximate.", "A shell's centre is the mean energy of the middle 80% of its filled states, over all its element's atoms, and its marks are the means around their 10% and 90% points. Its count includes its share of the bonds, so a formally empty shell has one too.", "What a shell has below the lowest energy that is counted, as in the 2s bands of N, O and F, is left out, so its count can be short.", "In our tests against measurement (in arXiv:1505.05245 and arXiv:2007.11150), r²SCAN put the d states of Zn and Cd 1.6 to 3.2 eV too high.", "Energies are from the valence-band top, and states are counted down to −12 eV, or −17 for Zn 3d. A shell may have gaps between its marks, so its centre is a mean and needn't be a level. Weight in a distant band can pull a mark far out, and the centre too.", "The U lowers the filled states of the shell that it acts on and raises the empty ones, so these figures depend on its size.", "The shares of the highest filled and the lowest empty state are means over any states that are degenerate with them. Those within 0.3 eV can differ, since a flatter band nearby can outweigh that state.", "The rest of the states lies in shells that aren't named, such as most elements' outer s, or in no orbital, as between the atoms. Most metals' empty p shells aren't projected on, so their neighbours' counts and shares take in part of that weight.", "The remaining notes are on the crystal's structure and ground state.", "The gap in r²SCAN+U may be too narrow, but a U on Mo or W can also open a gap in a crystal that is really a metal.", "r²SCAN+U can choose the wrong magnetic order, or give one to a crystal that really has none."], "caution": "The crystal's structure or ground state is in some doubt; see the notes after the results.", "values": {"filled_shells": {"Zn 3d": {"electrons_per_atom": 10.0, "centre_eV": -6.59, "lower_mark_eV": -7.5, "upper_mark_eV": -5.1}, "Ni 3d": {"electrons_per_atom": 8.2, "centre_eV": -3.63, "lower_mark_eV": -6.4, "upper_mark_eV": -2.1}, "Mo 4d": {"electrons_per_atom": 3.7, "centre_eV": -4.21, "lower_mark_eV": -8.2, "upper_mark_eV": -0.5}, "P 3p": {"electrons_per_atom": 1.0, "centre_eV": -7.09, "lower_mark_eV": -8.3, "upper_mark_eV": -4.1}, "O 2p": {"electrons_per_atom": 5.1, "centre_eV": -4.8, "lower_mark_eV": -8.3, "upper_mark_eV": -2.4}}, "shares_within_0.3_eV_of_the_valence_band_top_percent": {"Mo 4d": 48, "O 2p": 47, "Ni 3d": 1, "P 3p": 1, "the rest": 3}, "shares_within_0.3_eV_of_the_conduction_band_bottom_percent": {"Mo 4d": 64, "O 2p": 22, "Ni 3d": 6, "P 3p": 1, "the rest": 7}, "shares_of_the_highest_filled_state_percent": {"O 2p": 50, "Mo 4d": 48, "the rest": 3}, "shares_of_the_lowest_empty_state_percent": {"Mo 4d": 60, "O 2p": 18, "Ni 3d": 16, "P 3p": 1, "the rest": 6}}, "structure": {"cell": {"a": 14.207, "b": 6.383, "c": 7.432}, "sites": [["Zn", "4c", 0.1856, 0.25, 0.0445], ["Ni", "4a", 0, 0, 0], ["Mo", "4c", 0.1179, 0.25, 0.6366], ["P", "4c", 0.3113, 0.25, 0.6332], ["P", "4c", 0.4258, 0.25, 0.1509], ["O", "4c", 0.0059, 0.25, 0.4882], ["O", "4c", 0.0677, 0.25, 0.8753], ["O", "4c", 0.2368, 0.25, 0.4813], ["O", "4c", 0.2464, 0.25, 0.8018], ["O", "4c", 0.4714, 0.25, 0.3373], ["O", "8d", 0.1309, 0.545, 0.1261], ["O", "8d", 0.1393, 0.5645, 0.6238]], "relaxed_in": "r²SCAN+U (U = 2.4 eV on Ni and 2.7 eV on Mo)", "starting_structure": "a calculated one from the Materials Project"}, "ground_state": {"method": "r²SCAN+U", "program": "our DFT code", "energy_above_hull_meV_per_atom": 69, "magnetic_order": "ferrimagnetic"}, "notes_on_the_results": {"notes": ["The remaining notes are on the crystal's structure and ground state.", "The crystal's relaxation moved far from the starting structure.", "The electrons with a U may settle in several states, and this is the lowest that a search found in this cell."]}, "run_times": {"this_property": ["Our DFT code, r²SCAN+U single point with density of states (56 atoms, 48 k-points, 288-point k-mesh for the density of states, spin-polarised): 7.8 min on 16 vCPUs (Intel Xeon)."]}}